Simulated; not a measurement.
{"series": "the step H in the O vacancy → the vacancy + H on a nearby anion, in a cell of charge +1, at the O vacancy of amorphous Al₂O₃ in a stack of Al₂O₃ on In-terminated InP(001), by its depth at interface 1, the upper cation-terminated (001) face of InP under Al₂O₃", "what_changes": "its depth, and with it the local bonds and strain, which differ from site to site", "about": "These values are gathered from the members' own records, and the series may have further members that aren't given here. A pair of members is compared in the methods that have both. The methods disagree on it if two put it in opposite orders, each by more than any stated margin, and it's otherwise too close to tell if one is within that margin. Signs are counted likewise. A percentage is null where the mean size is within the margin. Agreement between methods doesn't show that they're right.", "quantities": [{"quantity": "the barrier from the start, in eV", "methods_and_checks": ["Plane-wave PAW DFT, with waves that fade out about a cutoff of 510 eV and end at 561, the one k-point (¼, ¼, ¼) and 0.01 eV of Gaussian smearing. A learned potential proposed each route, and r²SCAN and HSE06 each relaxed its ends and its elastic band, unless a member's note says otherwise. The other hybrids are single points on HSE06's path, and the other functionals on r²SCAN's. Each member has its own lowest route, so the partner atoms can differ, as well as what the series changes. A route has a start and an end. Each is this route's own local minimum, with the reactants or the products side by side, and their lowest form can lie well under it. Against 10 measured activation energies of H₂'s reaction with dangling bonds and of the H's loss, with zero-point terms, HSE06 was 0.35 eV off on average (16% of their size). That missed our marks, but beat predicting no change between like cases. The others' mean misses were: HISS 0.36 eV (17%), r²SCAN 0.39 eV (18%). At the Si and Ge of a channel, its barriers counted from H₂ in the gas were on average 0.33 eV too low (21%), and its energies to free an H atom 0.48 eV too high (18%). Some of the measured barriers count from H₂ dissolved in the oxide, which could move that first error by 0.1 eV (6%) either way. Those are all in Si, SiGe, SiC or SiO₂, and no other material's, passivant's or step's energy was checked. On Al₂O₃ on In-terminated InP(001): The disorder of so small a cell leaves a built-in field of about 0.5 V/nm in the film, in HSE06, which shifts its levels with depth."], "members": [{"member": "at a depth of 0.1 Å (O107, which was bonded to two In and one Al)", "note": "In r²SCAN another route's end, with the products placed otherwise, lies 1.03 eV under this one's, so the barrier from there is that much higher.", "HSE06": 1.33, "HISS": 1.5}, {"member": "at a depth of 2.5 Å (O238, which was bonded to three Al)", "HSE06": 1.64, "HISS": 1.81, "r²SCAN": 1.77}, {"member": "at a depth of 5.8 Å (O131, which was bonded to three Al)", "note": "In r²SCAN another route's end, with the products placed otherwise, lies 0.11 eV under this one's, so the barrier from there is that much higher. The two paths differ in whether O165–Al213, Al181–H263 and Al218–O254 change, so some of the functionals' spread may come from that.", "HSE06": 2.28, "HISS": 2.44, "r²SCAN": 2.37}], "agreement": {"margin": 0.05, "all methods": {"on_each_member's_sign": {"agree": 3, "disagree": 0}, "on_each_pair's_order": {"agree": 3, "disagree": 0}}, "HISS against HSE06": {"on_each_member's_sign": {"agree": 3, "disagree": 0}, "on_each_pair's_order": {"agree": 3, "disagree": 0}, "mean_difference": 0.167, "mean_absolute_difference_as_percent_of_the_mean_size": 9.5, "mean_absolute_difference_in_changes_between_members_as_percent_of_their_mean_size": 1.1}, "r²SCAN against HSE06": {"on_each_member's_sign": {"agree": 2, "disagree": 0}, "on_each_pair's_order": {"agree": 1, "disagree": 0}, "mean_difference": 0.11, "mean_absolute_difference_as_percent_of_the_mean_size": 5.6, "mean_absolute_difference_in_changes_between_members_as_percent_of_their_mean_size": 6.2}}}, {"quantity": "the reverse barrier, in eV", "methods_and_checks": ["Plane-wave PAW DFT, with waves that fade out about a cutoff of 510 eV and end at 561, the one k-point (¼, ¼, ¼) and 0.01 eV of Gaussian smearing. A learned potential proposed each route, and r²SCAN and HSE06 each relaxed its ends and its elastic band, unless a member's note says otherwise. The other hybrids are single points on HSE06's path, and the other functionals on r²SCAN's. Each member has its own lowest route, so the partner atoms can differ, as well as what the series changes. A route has a start and an end. Each is this route's own local minimum, with the reactants or the products side by side, and their lowest form can lie well under it. Against 10 measured activation energies of H₂'s reaction with dangling bonds and of the H's loss, with zero-point terms, HSE06 was 0.35 eV off on average (16% of their size). That missed our marks, but beat predicting no change between like cases. The others' mean misses were: HISS 0.36 eV (17%), r²SCAN 0.39 eV (18%). At the Si and Ge of a channel, its barriers counted from H₂ in the gas were on average 0.33 eV too low (21%), and its energies to free an H atom 0.48 eV too high (18%). Some of the measured barriers count from H₂ dissolved in the oxide, which could move that first error by 0.1 eV (6%) either way. Those are all in Si, SiGe, SiC or SiO₂, and no other material's, passivant's or step's energy was checked. On Al₂O₃ on In-terminated InP(001): The disorder of so small a cell leaves a built-in field of about 0.5 V/nm in the film, in HSE06, which shifts its levels with depth."], "members": [{"member": "at a depth of 2.5 Å (O238, which was bonded to three Al)", "HSE06": 0.38, "HISS": 0.42, "r²SCAN": 0.25}, {"member": "at a depth of 5.8 Å (O131, which was bonded to three Al)", "note": "In r²SCAN another route's end, with the products placed otherwise, lies 0.11 eV under this one's, so the barrier from there is that much higher. The two paths differ in whether O165–Al213, Al181–H263 and Al218–O254 change, so some of the functionals' spread may come from that.", "HSE06": 0.16, "HISS": 0.2, "r²SCAN": 0.07}], "agreement": {"margin": 0.05, "all methods": {"on_each_member's_sign": {"agree": 2, "disagree": 0}, "on_each_pair's_order": {"agree": 1, "disagree": 0}}, "HISS against HSE06": {"on_each_member's_sign": {"agree": 2, "disagree": 0}, "on_each_pair's_order": {"agree": 1, "disagree": 0}, "mean_difference": 0.04, "mean_absolute_difference_as_percent_of_the_mean_size": 14.8, "mean_absolute_difference_in_changes_between_members_as_percent_of_their_mean_size": 0.0}, "r²SCAN against HSE06": {"on_each_member's_sign": {"agree": 2, "disagree": 0}, "on_each_pair's_order": {"agree": 1, "disagree": 0}, "mean_difference": -0.11, "mean_absolute_difference_as_percent_of_the_mean_size": 40.7, "mean_absolute_difference_in_changes_between_members_as_percent_of_their_mean_size": 18.2}}}, {"quantity": "the reaction energy, in eV", "methods_and_checks": ["Plane-wave PAW DFT, with waves that fade out about a cutoff of 510 eV and end at 561, the one k-point (¼, ¼, ¼) and 0.01 eV of Gaussian smearing. A learned potential proposed each route, and r²SCAN and HSE06 each relaxed its ends and its elastic band, unless a member's note says otherwise. The other hybrids are single points on HSE06's path, and the other functionals on r²SCAN's. Each member has its own lowest route, so the partner atoms can differ, as well as what the series changes. A route has a start and an end. Each is this route's own local minimum, with the reactants or the products side by side, and their lowest form can lie well under it. Against 10 measured activation energies of H₂'s reaction with dangling bonds and of the H's loss, with zero-point terms, HSE06 was 0.35 eV off on average (16% of their size). That missed our marks, but beat predicting no change between like cases. The others' mean misses were: HISS 0.36 eV (17%), r²SCAN 0.39 eV (18%). At the Si and Ge of a channel, its barriers counted from H₂ in the gas were on average 0.33 eV too low (21%), and its energies to free an H atom 0.48 eV too high (18%). Some of the measured barriers count from H₂ dissolved in the oxide, which could move that first error by 0.1 eV (6%) either way. Those are all in Si, SiGe, SiC or SiO₂, and no other material's, passivant's or step's energy was checked. On Al₂O₃ on In-terminated InP(001): The disorder of so small a cell leaves a built-in field of about 0.5 V/nm in the film, in HSE06, which shifts its levels with depth."], "members": [{"member": "at a depth of 2.5 Å (O238, which was bonded to three Al)", "HSE06": 1.26, "HISS": 1.39, "r²SCAN": 1.52}, {"member": "at a depth of 5.8 Å (O131, which was bonded to three Al)", "note": "In r²SCAN another route's end, with the products placed otherwise, lies 0.11 eV under this one's, so the barrier from there is that much higher. The two paths differ in whether O165–Al213, Al181–H263 and Al218–O254 change, so some of the functionals' spread may come from that.", "HSE06": 2.12, "HISS": 2.24, "r²SCAN": 2.31}], "agreement": {"margin": 0.05, "all methods": {"on_each_member's_sign": {"agree": 2, "disagree": 0}, "on_each_pair's_order": {"agree": 1, "disagree": 0}}, "HISS against HSE06": {"on_each_member's_sign": {"agree": 2, "disagree": 0}, "on_each_pair's_order": {"agree": 1, "disagree": 0}, "mean_difference": 0.125, "mean_absolute_difference_as_percent_of_the_mean_size": 7.4, "mean_absolute_difference_in_changes_between_members_as_percent_of_their_mean_size": 1.2}, "r²SCAN against HSE06": {"on_each_member's_sign": {"agree": 2, "disagree": 0}, "on_each_pair's_order": {"agree": 1, "disagree": 0}, "mean_difference": 0.225, "mean_absolute_difference_as_percent_of_the_mean_size": 13.3, "mean_absolute_difference_in_changes_between_members_as_percent_of_their_mean_size": 8.1}}}]}